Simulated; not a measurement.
{"formula": "Mg2Ir2Al3", "space_group": "C2/m", "property": "relaxed structure and formation energy", "method": {"name": "r²SCAN", "program": "our DFT code", "known_error": "On alloys and other crystals with few anions or none in our tests, it missed measured formation enthalpies by 0.05 eV per atom and volumes by 1.5% on average. Its competing phases and elements may have used any of our builds. Put on one zero, their energies agreed within 0.13 meV per atom in nine of ten, but about one magnetic run in fifty ended in another state."}, "notes": ["A learned potential took the relaxation's first steps, and DFT finished it. No distortion of lower symmetry was looked for, except any that an order of spins or orbitals brings, so the crystal may be unstable against one.", "The values with spin–orbit coupling rest on a further run, with no atom moved. All the others leave it out. In our tests on six compounds, our DFT code and VASP differed by 0.01 eV per atom on average in the coupling's effect on the formation energy.", "The hull is built from a list of measured and predicted phases of these elements, in the same method. Most of those were relaxed by a learned potential and then loosely by DFT, which in a few left the potential's cell as it was.", "In our tests the cohesive energies of 22 transition metals missed by 0.4 eV per atom on average, and a compound carries its elements' errors in proportion.", "The states at the Fermi level are averaged over about 0.1 eV.", "A label such as Al1 counts that element's sites, in the structure's order.", "The formation energy is relative to hcp Mg, fcc Ir and fcc Al.", "Our list of phases has no other structure of this formula, so none was compared."], "values": {"formation_energy_eV_per_atom": -0.648, "energy_above_hull_meV_per_atom": 53, "cohesive_energy_eV_per_atom": 4.71, "band_gap_eV": 0.0, "states_at_fermi_level_per_eV_per_atom": 0.38, "unenhanced_sommerfeld_coefficient_mJ_per_K2_per_mol_of_atoms": 0.91, "density_g_per_cm3": 7.17, "volume_Å3_per_atom": 17.0, "magnetic_order": "none", "formation_energy_with_spin_orbit_eV_per_atom": -0.634, "band_gap_with_spin_orbit_eV": 0.0, "states_at_fermi_level_with_spin_orbit_per_eV_per_atom": 0.39, "dimensions_of_bonding": 3, "is_polar": false, "nearest_neighbours_Å": {"Ir–Al": 2.47, "Mg–Ir": 2.74}, "neighbours": {"Mg": "4 Ir (1 at 2.74, 2 at 2.83 and 1 at 2.88 Å), 8 Al at 3.06 to 3.29 Å and 2 Mg at 3.28 Å", "Ir": "5 Al (2 at 2.47, 1 at 2.51 and 2 at 2.53 Å), 4 Mg (1 at 2.74, 2 at 2.83 and 1 at 2.88 Å) and 1 Ir at 3.05 Å", "Al1": "4 Ir at 2.47 Å, 2 Al at 2.84 Å and 6 Mg (4 at 3.06 and 2 at 3.07 Å)", "Al2": "3 Ir (1 at 2.51 and 2 at 2.53 Å), 4 Al (2 at 2.74, 1 at 2.84 and 1 at 3.09 Å) and 5 Mg (1 at 3.09, 2 at 3.13 and 2 at 3.29 Å)"}, "lowest_mixture_of_other_formulas": [{"formula": "Mg6Ir7Al16", "space_group": "Fm-3m", "share_of_atoms": 0.46, "formation_energy_eV_per_atom": -0.699, "structure_is_by_analogy": true}, {"formula": "Mg2IrAl", "space_group": "P6_3/mmc", "share_of_atoms": 0.381, "formation_energy_eV_per_atom": -0.562, "structure_is_from": "Alexandria"}, {"formula": "IrAl", "space_group": "Pm-3m", "share_of_atoms": 0.159, "formation_energy_eV_per_atom": -1.037, "structure_is_from": "the Materials Project"}], "energy_above_that_mixture_meV_per_atom": 53}, "structure": {"cell": {"a": 9.58, "b": 3.889, "c": 6.948, "beta": 113.18}, "sites": [["Mg", "4i", 0.348, 0, 0.1971], ["Ir", "4i", 0.3629, 0, 0.7914], ["Al", "2a", 0, 0, 0], ["Al", "4i", 0.1406, 0, 0.4439]], "relaxed_in": "r²SCAN", "before_relaxation": {"source": "a calculated one from the Alexandria database", "space_group": "C2/m", "cell": {"a": 9.638, "b": 3.885, "c": 7.023, "beta": 112.95}, "sites": [["Mg", "4i", 0.3489, 0, 0.198], ["Ir", "4i", 0.3619, 0, 0.7902], ["Al", "2a", 0, 0, 0], ["Al", "4i", 0.1381, 0, 0.4467]]}}, "notes_on_the_results": {"notes": ["No lower state came from starting with parallel or opposed spins."]}, "run_times": {"relaxation_and_ground_state": ["The learned potential PET-MAD, first guess at the structure, which DFT may not use (7 atoms): 17 s on 4 vCPUs (AMD EPYC).", "Our DFT code, r²SCAN single point, 6 runs (7 atoms): from 7 s (288 k-points, light settings) to 34 s (288 k-points, spin-polarised, light settings) on 4 vCPUs, summing to 79 s.", "Our DFT code, r²SCAN single point, 5 runs: from 7 s (7 atoms, 810 k-points) to 10 s (14 atoms, 144 k-points, spin-polarised, light settings) on 16 vCPUs (AMD EPYC), summing to 43 s.", "Our DFT code, r²SCAN relaxation (7 atoms, 384 k-points, 7 steps): 11 s on 16 vCPUs (AMD EPYC).", "Our DFT code, r²SCAN single point with band energies (7 atoms, 400 k-points, bands at 514 k-points): 10 s on 16 vCPUs (AMD EPYC).", "Our DFT code, r²SCAN single point with density of states (7 atoms, 240 k-points, 1,920-point k-mesh for the density of states): 6 s on 16 vCPUs (AMD EPYC).", "Our DFT code, r²SCAN+SOC single point with density of states (7 atoms, 240 k-points, 1,920-point k-mesh for the density of states): 21 s on 16 vCPUs (AMD EPYC).", "Together these used 31 vCPU-minutes."]}}